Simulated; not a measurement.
{"formula": "In3AsP2", "space_group": "Cc", "property": "surface energy and band edges", "of": {"face": "(0 0 1)", "terminations": ["3 In, with AsP2 at 0.86 Å beneath it as cut", "AsP2, with 3 In at 0.86 Å beneath it as cut"]}, "method": {"name": "r²SCAN+rVV10 on a slab", "program": "dft"}, "notes": ["The cut breaks 4.3 In–P (2.55 to 2.56 Å) and 2.2 In–As (2.62 Å) bonds per nm², for the two new faces together.", "The slab's two sides differ, so its energy and stress are their means, and any pair of numbers is in the order of the terminations.", "The slab is bare and stoichiometric. A learned potential (PET-OMat) chose its cut."], "caution": "Some of these results are doubtful; see the notes after them.", "values": {"mean_surface_energy_J_per_m2": null, "ionisation_energy_eV": null, "electron_affinity_eV": null}, "structure": {"cell": {"a": 7.286, "b": 12.624, "c": 7.284, "beta": 109.45}, "sites": [["In", "4a", 0, 0.083, 0], ["In", "4a", 0.0097, 0.2459, 0.5008], ["In", "4a", 0.0118, 0.4124, 0.0086], ["As", "4a", 0.3821, 0.0842, 0.1275], ["P", "4a", 0.3819, 0.2517, 0.6285], ["P", "4a", 0.3825, 0.417, 0.1282]], "relaxed_in": "r²SCAN+rVV10", "starting_structure": "a calculated one from the Alexandria database", "slab": {"atoms": 36, "thickness_A": 20.6, "surface_cell": {"a": 7.29, "b": 7.29, "gamma": 60.0}}}, "ground_state": {"method": "r²SCAN+rVV10", "program": "dft", "energy_above_hull_meV_per_atom": 2, "magnetic_order": "none"}, "notes_on_the_results": {"notes": ["As cut, the slab seems to have an electric field inside, from a polar cut or from charge that passes between its sides, and it wasn't relaxed. Another termination of this face needn't have one. Such a field tilts a slab's levels, and makes its energy depend on its thickness. So its figures are unreliable, and none is given as a value.", "The remaining notes are on the crystal's structure and ground state.", "At its size, the gap in r²SCAN+rVV10 is typically 20 to 40% too narrow, by our tests, and can be under half the real one."], "on_the_method": {"known_error": "None applies, since it gives no value."}}, "run_times": {"this_property": ["The learned potential PET-OMat, first guess at the structure, which DFT may not use (12 atoms): 8 s on 4 vCPUs (AMD EPYC).", "The learned potential PET-OMat, screening and relaxations of candidate slabs, 5 runs (at most 128 atoms): from 47 s (1 face) to 4.8 min (15 faces) on 16 vCPUs (AMD EPYC), summing to 9.2 min.", "r²SCAN+rVV10 relaxation in a fixed cell, 4 runs (cell with vacuum): from 29 s (24 atoms, 16 k-points, 4 steps) to 2.8 min (96 atoms, 4 k-points, 4 steps) on 16 vCPUs (AMD EPYC), summing to 5.5 min.", "r²SCAN+rVV10 single point, 25 runs: from 16 s (12 atoms, 112 k-points) to 4.2 min (72 atoms, 32 k-points, cell with vacuum) on 16 vCPUs (AMD EPYC), summing to 33 min.", "r²SCAN+rVV10 single point, 4 runs: from 19 s (12 atoms, 80 k-points) to 83 s (24 atoms, 9 k-points, cell with vacuum) on 4 vCPUs, summing to 2.8 min.", "r²SCAN+rVV10 single point with band energies, 2 runs (cell with vacuum): 64 s (36 atoms, 16 k-points, bands at 20 k-points) and 3.7 min (96 atoms, 9 k-points, bands at 12 k-points) on 16 vCPUs (AMD EPYC).", "r²SCAN+rVV10 single point with band energies, 2 runs (12 atoms, bands at 1 k-point): 16 s (4×4×4 k-mesh) and 18 s (60 k-points) on 4 vCPUs (AMD EPYC).", "HSE06 single point (12 atoms, 60 k-points): 45 s on 16 vCPUs (AMD EPYC).", "HSE06 single point (24 atoms, 9 k-points, cell with vacuum): 5.5 min on 16 vCPUs (AMD EPYC).", "HSE06 single point (60 atoms, 4 k-points, cell with vacuum): 36 min on 32 vCPUs (AMD EPYC).", "Together these used 35 vCPU-hours.", "These runs were for 8 cuts of its faces together."]}}